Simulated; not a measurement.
{"molecule": "PH(NH2)", "what": "The cross section and rate for the ionisation of amidohydridophosphorus by electrons, with its polarisability, in the gas", "formula": "H3NP", "ligands": {"NH2": "amido"}, "about": "Each species is calculated as one molecule in vacuum, in its lowest form found. Molecules are chosen to fill series, and some have never been made.", "series": ["The ions of MH(NH2), in the gas", "The ions of PHX, in the gas", "The ions of PHₙ(NH2), in the gas", "The ions of PH₂₋ₙ(NH2)ₙ, in the gas"], "method": {"structure": "The lowest form found of the neutral, a doublet, from starts that the learned potential OrbMol-v2 proposed. It was relaxed in ωB97X-D3(BJ), in PySCF.", "cross_section": "The binary-encounter-Bethe (BEB) model of Kim and Rudd (Phys. Rev. A 50, 3954), a formula with no fitted constant, on the binding and kinetic energies of Hartree–Fock orbitals from PySCF 2.15.1. Those are in def2-TZVP. The level with the largest share (97%) of the orbital that ωB97X-D3(BJ)'s ion lacks is moved to ωB97M-V's vertical ionisation energy, as is any that lies above that, and the others keep Hartree–Fock's energies, which are often too deep. The rates depend strongly on those levels, so they're rougher than the peak. It's the total over all the ions that a collision gives, but leaves out excitation followed by autoionisation. Orbitals of like energies are listed together. Atoms beyond Ne have that basis uncontracted, and SBKJC core potentials, after Huo and Kim (Chem. Phys. Lett. 319, 576). Ionisation from those cores is left out.", "on_G₀W₀'s_levels": "The same sum, on ωB97X-D3(BJ)'s orbitals in that basis, with their binding energies from PySCF's G₀W₀ (density-fitted, by analytic continuation), and with no level moved. Each estimates a band of the photoelectron spectrum, without spin–orbit coupling, though beyond about 20 eV a real band often breaks up into satellites. Levels that DFT puts deeper than 40 eV only keep DFT's energies, and are marked so. A level's make-up is Löwdin's, in the free atoms' orbitals. Each spin has levels of its own, which only roughly stand for the ion's multiplets.", "dipole_and_polarisability": "ωB97M-V without its VV10 term, in PySCF, with all electrons in x2c-TZVPPall and diffuse functions. The polarisability is the electronic part alone, from the dipole in small static fields."}, "checks_against_measurements": ["On 13 measured peak cross sections of main-group molecules (etchants, CO2 and halides of Si, Ga, Ge and Sn), BEB on Hartree–Fock's levels is off by a mean of 1.54 Å² (20.6%), and it misses the limits that were set beforehand (20% in values, 50% in their differences, and 85% of those with the right sign). Its mean signed error is -9.8%, and its largest is 3.71 Å². Its differences between related molecules are 38% off, and 10 of the 11 that are clearly not zero have the right sign. On those 13, BEB on G₀W₀'s levels is off by 22.7%, and misses the limits too. On 7 more (alcohols, oxides of nitrogen and C2H2), which are too few to judge, the two are off by 12.5% and 20.6%, or 16.1% and 19.5% with a rough value for SiMe4.", "The rates, and the cross sections away from the peak, aren't checked.", "On 240 measured photoelectron bands up to 20 eV, of 50 small closed-shell molecules with no metal (matched in order), G₀W₀ is off by a mean of 0.24 eV (1.6%) and at most 1.0 eV, which passes the limit of 3% that was set beforehand. On 58 measured first bands of closed shells, many with heavy atoms, G₀W₀ is off by a mean of 0.15 eV (1.3%) and at most 0.5 eV, which passes the limit of 3% that was set beforehand. Radicals' aren't checked.", "On 16 measured polarisabilities (of hydrides, halides, three metallocenes and OsO4), ωB97M-V is off by a mean of 0.31 Å³ (3.6%), which passes the limit of 6% that was set beforehand, as do its trends. It had no case like this one, so this counts as unchecked."], "doubts": ["Some of these results are doubtful; see the notes after them."], "vertical_ionisation_energy_eV": {"ωB97M-V": 7.38, "PBE0-D3(BJ)": 7.6, "r²SCAN-D4": 7.62, "B2GP-PLYP-D3(BJ)": 7.43, "CCSD(T)": 7.39}, "Hartree–Fock_orbitals_[binding_eV,kinetic_eV,electrons]": [[8.2, 24.5, 1, "moved to the ionisation energy"], [10.7, 17.5, 1], [11.4, 18.2, 1], [11.5, 34.9, 1], [13.5, 34.8, 1], [15.1, 28.4, 1], [15.5, 31.0, 1], [18.7, 34.3, 2], [21.0, 21.7, 1], [22.3, 19.4, 1], [31.7, 46.9, 2], [423.4, 601.8, 2]], "BEB_cross_section_Å²": {"8 eV": 0.0989, "10 eV": 0.426, "12 eV": 0.869, "15 eV": 1.78, "20 eV": 3.23, "30 eV": 5.21, "50 eV": 6.63, "70 eV": 6.78, "100 eV": 6.41, "200 eV": 4.9, "500 eV": 2.79, "1000 eV": 1.67}, "its_peak": {"eV": 64, "Å²": 6.79}, "BEB_rate_coefficient_for_Maxwellian_electrons_m³_per_s": {"kT = 2 eV": {"value": 5.1e-16, "with_the_methods'_highest_and_lowest_ionisation_energies": [4.5e-16, 5.1e-16]}, "kT = 3 eV": {"value": 2.8e-15, "with_the_methods'_highest_and_lowest_ionisation_energies": [2.6e-15, 2.8e-15]}, "kT = 5 eV": {"value": 1.3e-14, "with_the_methods'_highest_and_lowest_ionisation_energies": [1.3e-14, 1.3e-14]}, "kT = 10 eV": {"value": 5.7e-14, "with_the_methods'_highest_and_lowest_ionisation_energies": [5.5e-14, 5.7e-14]}}, "on_G₀W₀'s_levels": {"G₀W₀_levels_[binding_eV,kinetic_eV,electrons,make-up]": [[7.5, 25.3, 1, "75% P 3p, 24% N 2p"], [10.6, 18.2, 1, "57% P 3p, 23% P 3s"], [11.0, 34.6, 1, "80% N 2p"], [11.1, 18.5, 1, "56% P 3p, 20% P 3s"], [12.2, 34.6, 1, "74% N 2p, 24% P 3p"], [14.4, 29.7, 1, "33% N 2p, 31% H 1s"], [14.7, 31.2, 1, "37% N 2p, 27% H 1s"], [17.8, 34.9, 2, "64% N 2p, 29% H 1s"], [19.5, 21.6, 1, "41% P 3s, 35% N 2p"], [20.1, 20.4, 1, "46% P 3s, 30% N 2p"], [27.7, 47.5, 2, "60% N 2s, 24% H 1s"], [392.4, 601.4, 2, "100% N 1s", "DFT's"]], "BEB_cross_section_Å²": {"8 eV": 0.0686, "10 eV": 0.375, "12 eV": 0.859, "15 eV": 1.88, "20 eV": 3.44, "30 eV": 5.59, "50 eV": 7.08, "70 eV": 7.22, "100 eV": 6.81, "200 eV": 5.18, "500 eV": 2.95, "1000 eV": 1.76}, "its_peak": {"eV": 64, "Å²": 7.24}, "BEB_rate_coefficient_for_Maxwellian_electrons_m³_per_s": {"kT = 2 eV": 4.9e-16, "kT = 3 eV": 2.8e-15, "kT = 5 eV": 1.4e-14, "kT = 10 eV": 6e-14}, "agreement": "Its first level, at 7.54 eV, is 2% above ωB97M-V's vertical ionisation energy. Its peak is 7% above that on Hartree–Fock's levels, and its rate at kT = 3 eV is 1% above theirs."}, "in_ωB97M-V": {"dipole_moment_D": 2.0, "mean_polarisability_Å³": 5.89}, "atoms_in_ωB97X-D3(BJ)_Å": "P 0.000 0.000 0.000; H -1.413 -0.101 -0.092; N 0.008 0.521 1.608; H 0.882 0.664 2.083; H -0.806 0.563 2.195", "notes_on_the_results": {"doubts": ["PH(NH2) keeps 1 imaginary mode, of up to 79i cm⁻¹, which pushing the atoms that way didn't remove."]}, "run_times": ["ωB97X-D3(BJ) relaxations of a neutral species, with its vibrations, and its single points in four functionals and with spin–orbit coupling, and its ions at that structure, its Hartree–Fock orbitals and its dipole in small fields, in PySCF (5 atoms): 135 s on 4 vCPUs (AMD EPYC).", "ωB97X-D3(BJ) single points of a neutral and its cation, with the neutral's Hartree–Fock orbitals and G0W0 levels, in PySCF (5 atoms): 18 s on 4 vCPUs (AMD EPYC)."]}